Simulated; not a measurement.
{"formula": "W2CoP3", "space_group": "C2/m", "property": "plasma frequency and Fermi velocity", "method": {"name": "r²SCAN", "program": "The DFT code and BoltzTraP2 26.3.1", "known_error": "In our tests on 28 metals, its plasma frequencies missed the measured ones by 13% in the median and were mostly too high, most of all in the magnets Fe and FeSn, at 1.7 and 2.6 times the measured."}, "notes": ["BoltzTraP2 interpolated the bands from 2602 irreducible k-points. The sums over the Fermi surface are at 300 K, without spin–orbit coupling. The plasma frequency is Drude's, unscreened. All electrons are taken to have one mean free path λ, which isn't calculated. Correlations that make electrons heavier are left out.", "These are the figures of the magnetic order that is given, and can change much with that order.", "The remaining notes are on the crystal's structure and ground state.", "r²SCAN puts the magnetic metals Cr, Fe and Co too low in energy beside many of their compounds, so one that has been made can seem unstable, most of all where that element is among its competing phases.", "r²SCAN can give a metal moments that are too large, or that the real one lacks, and can choose the wrong order."], "values": {"plasma_frequency_eV": 2.36, "rms_fermi_velocity_1e5_m_per_s": 2.62, "resistivity_times_mean_free_path_1e-16_ohm_m2": 25.1, "lowest_plasma_frequency_eV": 1.96, "highest_plasma_frequency_eV": 2.93, "resistivity_times_mean_free_path_along_best_axis_1e-16_ohm_m2": 17.2, "resistivity_times_mean_free_path_along_worst_axis_1e-16_ohm_m2": 34.3}, "structure": {"cell": {"a": 12.488, "b": 3.276, "c": 8.385, "beta": 103.66}, "sites": [["W", "4i", 0.1769, 0, 0.8794], ["W", "4i", 0.3181, 0, 0.6289], ["Co", "2a", 0, 0, 0], ["Co", "2d", 0, 0.5, 0.5], ["P", "4i", 0.0201, 0, 0.3125], ["P", "4i", 0.3255, 0, 0.3446], ["P", "4i", 0.3765, 0, 0.9327]], "relaxed_in": "r²SCAN", "starting_structure": "a calculated one from the Alexandria database"}, "ground_state": {"method": "r²SCAN", "program": "dft", "energy_above_hull_meV_per_atom": 79, "magnetic_order": "antiferromagnetic"}, "notes_on_the_results": {"notes": ["The plasma frequency is 2.93 eV at 3° from [10−1], 2.06 at 26° from [101] and 1.96 along b, with a root mean square of 2.36. On their own k-mesh, these sums have 0.43 states per eV and atom at the Fermi level.", "The resistivity times λ is 17.2 × 10⁻¹⁶ Ω m² along [10−1], 31.0 at 23° from [101] and 34.3 along b, with a harmonic mean of 25.1."]}, "run_times": {"this_property": ["r²SCAN single point with band energies, 14 runs (24 atoms, 288 k-points, spin-polarised): from 92 s (bands at 295 k-points) to 3.5 min (bands at 320 k-points) on 16 vCPUs (AMD EPYC), summing to 32 min.", "BoltzTraP2, band interpolation and Boltzmann transport, 4 runs (24 atoms, 16 bands): from 5 s (123 irreducible k-points) to 50 s (2,602 irreducible k-points) on 4 vCPUs (AMD EPYC), summing to 68 s.", "Together these used 8.7 vCPU-hours."]}}